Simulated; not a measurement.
{"formula": "Mn5Fe(PO4)6", "space_group": "P1", "property": "electric field gradients and quadrupole couplings", "method": {"name": "r²SCAN+U (U = 1.7 eV on Mn and 2.5 eV on Fe)", "program": "dft", "known_error": "In our tests on 74 crystals, none a known magnet or with a U, 83 quadrupole couplings lay typically 10% from the measured ones, but small ones can be far off, and in four salts with nearly degenerate d orbitals Fe's Mössbauer splittings were mostly 1.6 to 3 times too large."}, "notes": ["The gradients are for atoms at rest. Vzz is the tensor's principal value of largest size. A coupling is the size of eQVzz/h, for the isotope's tabulated quadrupole moment Q (Stone, IAEA, INDC(NDS)-0833, 2021). A site's number counts its element's sites in the structure's order.", "The gradients are those of the magnetic state, whose order, uneven filling of the orbitals or slight distortion can give a site a gradient or an asymmetry that the structure's symmetry forbids. Where it makes a site's atoms differ, the largest is given. An NQR line leaves out the hyperfine field of that order, which would split it.", "The remaining notes are on the crystal's structure and ground state.", "In our tests on oxides, the gap in r²SCAN with a U missed measured ones by 0.5 eV on average, and was about as often too wide as too narrow.", "r²SCAN+U can choose the wrong magnetic order, or give one to a crystal that really has none.", "With a U, an order of the d orbitals can distort a crystal far more than it really does."], "caution": "Some of these results are doubtful; see the notes after them.", "structure": {"cell": {"a": 8.411, "b": 8.438, "c": 8.47, "alpha": 60.41, "beta": 60.43, "gamma": 89.81}, "sites": [["Mn", "1a", 0, 0, 0], ["Mn", "1a", 0.0663, 0.352, 0.2981], ["Mn", "1a", 0.1404, 0.7118, 0.5774], ["Mn", "1a", 0.5006, 0.4968, 0.0051], ["Mn", "1a", 0.5728, 0.855, 0.2921], ["Fe", "1a", 0.6354, 0.2101, 0.5825], ["P", "1a", 0.3168, 0.1027, 0.0875], ["P", "1a", 0.3195, 0.8109, 0.7927], ["P", "1a", 0.3201, 0.4025, 0.4921], ["P", "1a", 0.8147, 0.6014, 0.5111], ["P", "1a", 0.8215, 0.8909, 0.7909], ["P", "1a", 0.8266, 0.3206, 0.0731], ["O", "1a", 0.0014, 0.6728, 0.4808], ["O", "1a", 0.0061, 0.4804, 0.852], ["O", "1a", 0.0075, 0.8529, 0.6721], ["O", "1a", 0.1325, 0.0553, 0.1059], ["O", "1a", 0.1364, 0.8414, 0.9285], ["O", "1a", 0.137, 0.2447, 0.6939], ["O", "1a", 0.3103, 0.2713, 0.118], ["O", "1a", 0.3132, 0.6131, 0.9632], ["O", "1a", 0.317, 0.4316, 0.2966], ["O", "1a", 0.3254, 0.7904, 0.6168], ["O", "1a", 0.3246, 0.9357, 0.2773], ["O", "1a", 0.3288, 0.5998, 0.4661], ["O", "1a", 0.4988, 0.15, 0.878], ["O", "1a", 0.5021, 0.9714, 0.6611], ["O", "1a", 0.5039, 0.3708, 0.4734], ["O", "1a", 0.6348, 0.5259, 0.7396], ["O", "1a", 0.637, 0.3555, 0.1064], ["O", "1a", 0.6393, 0.7325, 0.9067], ["O", "1a", 0.7857, 0.7616, 0.3454], ["O", "1a", 0.8044, 0.9013, 0.9757], ["O", "1a", 0.8114, 0.1259, 0.0966], ["O", "1a", 0.8372, 0.0854, 0.613], ["O", "1a", 0.8386, 0.4384, 0.4757], ["O", "1a", 0.844, 0.3024, 0.2527]], "relaxed_in": "r²SCAN+U (U = 1.7 eV on Mn and 2.5 eV on Fe)", "starting_structure": "a calculated one from the Materials Project"}, "values": {"sites": {"Mn1": {"Vzz_1e21_V_per_m2": -9.01, "asymmetry": 0.37, "Vzz_axis": "towards a neighbouring O", "isotope": "55Mn", "quadrupole_coupling_size_MHz": 71.9, "highest_NQR_line_MHz": 21.0}, "Mn2": {"Vzz_1e21_V_per_m2": -4.36, "asymmetry": 0.46, "Vzz_axis": "at 41° to its shortest bond (to O)", "isotope": "55Mn", "quadrupole_coupling_size_MHz": 34.8, "highest_NQR_line_MHz": 10.1}, "Mn3": {"Vzz_1e21_V_per_m2": 1.88, "asymmetry": 0.31, "Vzz_axis": "towards a neighbouring O", "isotope": "55Mn", "quadrupole_coupling_size_MHz": 15.0, "highest_NQR_line_MHz": 4.41}, "Mn4": {"Vzz_1e21_V_per_m2": -2.18, "asymmetry": 0.46, "Vzz_axis": "towards a neighbouring O", "isotope": "55Mn", "quadrupole_coupling_size_MHz": 17.4, "highest_NQR_line_MHz": 5.02}, "Mn5": {"Vzz_1e21_V_per_m2": -4.42, "asymmetry": 0.5, "Vzz_axis": "at 33° to its shortest bond (to O)", "isotope": "55Mn", "quadrupole_coupling_size_MHz": 35.3, "highest_NQR_line_MHz": 10.1}, "Fe": {"Vzz_1e21_V_per_m2": 2.29, "asymmetry": 0.57}, "P1": {"Vzz_1e21_V_per_m2": 1.71, "asymmetry": 0.59}, "P2": {"Vzz_1e21_V_per_m2": 1.45, "asymmetry": 0.7}, "P3": {"Vzz_1e21_V_per_m2": -2.69, "asymmetry": 0.79}, "P4": {"Vzz_1e21_V_per_m2": 1.92, "asymmetry": 0.77}, "P5": {"Vzz_1e21_V_per_m2": 1.4, "asymmetry": 0.71}, "P6": {"Vzz_1e21_V_per_m2": -1.31, "asymmetry": 0.98}, "O1": {"Vzz_1e21_V_per_m2": 12.5, "asymmetry": 0.27, "isotope": "17O", "quadrupole_coupling_size_MHz": 7.72, "highest_NQR_line_MHz": 2.29}, "O2": {"Vzz_1e21_V_per_m2": 12.7, "asymmetry": 0.24, "isotope": "17O", "quadrupole_coupling_size_MHz": 7.87, "highest_NQR_line_MHz": 2.33}, "O3": {"Vzz_1e21_V_per_m2": 12.3, "asymmetry": 0.29, "isotope": "17O", "quadrupole_coupling_size_MHz": 7.59, "highest_NQR_line_MHz": 2.24}, "O4": {"Vzz_1e21_V_per_m2": 10.9, "asymmetry": 0.22, "isotope": "17O", "quadrupole_coupling_size_MHz": 6.76, "highest_NQR_line_MHz": 2.01}, "O5": {"Vzz_1e21_V_per_m2": 11.3, "asymmetry": 0.23, "isotope": "17O", "quadrupole_coupling_size_MHz": 7.01, "highest_NQR_line_MHz": 2.08}, "O6": {"Vzz_1e21_V_per_m2": 9.14, "asymmetry": 0.22, "isotope": "17O", "quadrupole_coupling_size_MHz": 5.66, "highest_NQR_line_MHz": 1.68}, "O7": {"Vzz_1e21_V_per_m2": -10.4, "asymmetry": 0.97, "isotope": "17O", "quadrupole_coupling_size_MHz": 6.43, "highest_NQR_line_MHz": 1.71}, "O8": {"Vzz_1e21_V_per_m2": 10.4, "asymmetry": 0.97, "isotope": "17O", "quadrupole_coupling_size_MHz": 6.41, "highest_NQR_line_MHz": 1.7}, "O9": {"Vzz_1e21_V_per_m2": -10.2, "asymmetry": 0.98, "isotope": "17O", "quadrupole_coupling_size_MHz": 6.29, "highest_NQR_line_MHz": 1.67}, "O10": {"Vzz_1e21_V_per_m2": 10.3, "asymmetry": 0.98, "isotope": "17O", "quadrupole_coupling_size_MHz": 6.37, "highest_NQR_line_MHz": 1.69}, "O11": {"Vzz_1e21_V_per_m2": -10.4, "asymmetry": 0.99, "isotope": "17O", "quadrupole_coupling_size_MHz": 6.44, "highest_NQR_line_MHz": 1.71}, "O12": {"Vzz_1e21_V_per_m2": -10.2, "asymmetry": 0.97, "isotope": "17O", "quadrupole_coupling_size_MHz": 6.29, "highest_NQR_line_MHz": 1.67}, "O13": {"Vzz_1e21_V_per_m2": 10.1, "asymmetry": 0.17, "isotope": "17O", "quadrupole_coupling_size_MHz": 6.22, "highest_NQR_line_MHz": 1.86}, "O14": {"Vzz_1e21_V_per_m2": 9.96, "asymmetry": 0.16, "isotope": "17O", "quadrupole_coupling_size_MHz": 6.16, "highest_NQR_line_MHz": 1.84}, "O15": {"Vzz_1e21_V_per_m2": 9.91, "asymmetry": 0.15, "isotope": "17O", "quadrupole_coupling_size_MHz": 6.13, "highest_NQR_line_MHz": 1.83}, "O16": {"Vzz_1e21_V_per_m2": 12.4, "asymmetry": 0.26, "isotope": "17O", "quadrupole_coupling_size_MHz": 7.67, "highest_NQR_line_MHz": 2.27}, "O17": {"Vzz_1e21_V_per_m2": 12.4, "asymmetry": 0.28, "isotope": "17O", "quadrupole_coupling_size_MHz": 7.65, "highest_NQR_line_MHz": 2.26}, "O18": {"Vzz_1e21_V_per_m2": 12.6, "asymmetry": 0.22, "isotope": "17O", "quadrupole_coupling_size_MHz": 7.78, "highest_NQR_line_MHz": 2.31}, "O19": {"Vzz_1e21_V_per_m2": 9.55, "asymmetry": 0.52, "isotope": "17O", "quadrupole_coupling_size_MHz": 5.91, "highest_NQR_line_MHz": 1.69}, "O20": {"Vzz_1e21_V_per_m2": 9.82, "asymmetry": 0.87, "isotope": "17O", "quadrupole_coupling_size_MHz": 6.08, "highest_NQR_line_MHz": 1.64}, "O21": {"Vzz_1e21_V_per_m2": 10.1, "asymmetry": 0.88, "isotope": "17O", "quadrupole_coupling_size_MHz": 6.27, "highest_NQR_line_MHz": 1.69}, "O22": {"Vzz_1e21_V_per_m2": 9.68, "asymmetry": 0.65, "isotope": "17O", "quadrupole_coupling_size_MHz": 5.99, "highest_NQR_line_MHz": 1.68}, "O23": {"Vzz_1e21_V_per_m2": 9.53, "asymmetry": 0.71, "isotope": "17O", "quadrupole_coupling_size_MHz": 5.9, "highest_NQR_line_MHz": 1.64}, "O24": {"Vzz_1e21_V_per_m2": 9.68, "asymmetry": 0.67, "isotope": "17O", "quadrupole_coupling_size_MHz": 5.99, "highest_NQR_line_MHz": 1.67}}}, "ground_state": {"method": "r²SCAN+U", "program": "dft", "energy_above_hull_meV_per_atom": 48, "magnetic_order": "ferrimagnetic"}, "notes_on_the_results": {"notes": ["By Löwdin's projections, Mn1's d orbitals hold 4.92 electrons, and dxy + dx²−y² − (dxz + dyz)/2 − dz² is −0.48, with z along the axis of Vzz; Mn2's d orbitals hold 5.16 electrons, and dxy + dx²−y² − (dxz + dyz)/2 − dz² is −0.02, with z along the axis of Vzz; Mn5's d orbitals hold 5.17 electrons, and dxy + dx²−y² − (dxz + dyz)/2 − dz² is −0.02, with z along the axis of Vzz. These counts move charge from anions to cations, so they compare only between sites with like neighbours, and to about 0.03 electron. A positive imbalance makes Vzz more positive, but uneven p orbitals, which aren't counted, often outweigh it.", "Where the asymmetry is near 1, Vzz's sign and axis say little.", "The remaining notes are on the crystal's structure and ground state.", "The crystal's relaxation began in space group R3 with 36 atoms in the primitive cell, and didn't keep that symmetry.", "The electrons with a U may settle in several states, and this is the lowest that a search found in this cell."]}, "run_times": {"this_property": ["r²SCAN+U single point with electric field gradients (36 atoms, 5×5×5 k-mesh, spin-polarised): 3.4 min on 16 vCPUs (AMD EPYC).", "r²SCAN+U single point (36 atoms, 5×5×5 k-mesh, spin-polarised): 3.8 min on 16 vCPUs (AMD EPYC).", "Together these used 1.9 vCPU-hours."]}}